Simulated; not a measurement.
{"material": "amorphous Ga₂Ti₂O₇ on monolayer MoSe₂", "family": "amorphous insulators on monolayer channels", "design": {"channel": "MoSe2", "host": "Ga", "guest": "Ti", "share": 0.5, "nitrogen": 0}, "what": "one periodic stack of amorphous Ga₂Ti₂O₇ and monolayer MoSe₂, with two interfaces", "formula": "Ga24Mo12Ti24H8O88Se24", "method": "A stack is periodic, with one perfect trigonal prismatic sheet of 12 formula units between the two faces of a film of the insulator. The film was melted and quenched alone by the learned potential PET-MAD, with every mass set to 25 u, and four hydrogens on each face, which extra anions balance (two H₂O in an oxide). Restraints kept it within 21 Å, the anions apart, and each hydrogen on an anion near its face. That potential, with D3's dispersion, laid the sheet on the film and set the stack's height. Then r²SCAN+rVV10 relaxed its atoms for up to about eight steps at Γ, and r²SCAN at one other k-point lined up the sheet and the film's middle by the potentials at their atoms. The insulator's edges are medians over 6 cells of the glass alone, which PET-MAD quenched and r²SCAN relaxed. They are from PBE0 with 1/ε∞ of exact exchange, in one snapshot of PET-MAD's zero-point and 300 K vibrations. The sheet is cut from the 2H crystal, as r²SCAN+rVV10 relaxes that. Its edges are the free sheet's in HSE06, each moved as spin–orbit coupling moves r²SCAN's. The code is our DFT code, but for the crystal, the spin–orbit shifts and the glass's ε∞, which are VASP's.", "check_against_measurements": {"summary": "This method failed its check, against 20 barriers for holes by photoemission on MoS₂ and WS₂ of one or more layers. A change of insulator was 1.31 eV off (root mean square), where 0.5 was allowed and predicting no change gives 1.28. The values were 1.0 eV off, and the worst, one each of TiO₂ and ZnO, 2.5 eV. Three changes of channel on silica were 0.95 eV off, against 0.57. Six conduction edges by internal photoemission were from 0.4 eV too low to 1.4 eV too high. These figures are from before hydrogen was tethered to the anions in the melt. The channel's gap, which the barrier for electrons subtracts, is unchecked, as are the density, the permittivity and the bonds.", "properties": {}}, "caveats": ["The barriers rest on the dipoles of the film's faces, which the potential and the assumed amount of hydrogen set, and the standard errors leave that out. The potential feels no long-range field, and nothing keeps a film unpolarised. So a stack's barriers are for the film's middle, between faces whose own can differ by 2 eV. An insulator that is grown on a sheet may meet it quite differently, and its screening of the sheet's gap isn't included.", "A stack has a gap if r²SCAN gives it over 0.3 eV at its one k-point. The others are averaged in, and the mean is unsound if they are the majority.", "By our own rule, a cell is partly crystallised if its cations' strongest Bragg peak is over half a perfect crystal's. Glassy ones have 0.15 to 0.4 of it, and some lie between.", "The hybrid's gaps of these glasses can miss those of real films by about 2 eV either way. Silica's is 9.9 eV against a measured 8.9 (Afanas'ev and Stesmans, 2000).", "The quick quench leaves defects in some films, such as molecules of water, or silicon with under four anions."], "this_stack": {"electron_barrier_ev": 0.468, "hole_barrier_ev": 3.094, "r2scan_gap_at_one_k_point_ev": 1.234}, "mean_of_all_stacks": {"electron_barrier_ev": 0.623, "hole_barrier_ev": 2.94, "percent_with_a_gap": 100.0}, "partly_crystallised": false, "strongest_bragg_peak_of_the_cations": 0.236, "closest_pair_across_without_hydrogen": {"atoms": "Se–O", "angstrom": 3.11}, "hydrogens_on_no_anion": 0, "oxygens_with_two_or_more_hydrogens": 1, "quench_ps": 15.3, "structure_from_learned_potential": {"lattice_angstrom": [[11.46, 0.0, 0.0], [-5.73, 9.924, 0.0], [0.0, 0.0, 25.101]], "sites_fractional": [["Mo", 0.1395, 0.6389, 0.0564], ["Se", 0.8063, 0.3054, 0.9924], ["Se", 0.807, 0.3065, 0.1233], ["Mo", 0.3063, 0.9725, 0.0571], ["Se", 0.9719, 0.6382, 0.9908], ["Se", 0.9735, 0.6397, 0.1227], ["Mo", 0.14, 0.1394, 0.0571], ["Se", 0.8064, 0.8067, 0.9913], ["Se", 0.8077, 0.8068, 0.1234], ["Mo", 0.3072, 0.473, 0.0563], ["Se", 0.9738, 0.1392, 0.991], ["Se", 0.9745, 0.1399, 0.1234], ["Mo", 0.4729, 0.8063, 0.0568], ["Se", 0.14, 0.4725, 0.9903], ["Se", 0.1412, 0.4724, 0.1214], ["Mo", 0.4722, 0.3059, 0.0572], ["Se", 0.1402, 0.9726, 0.991], ["Se", 0.1386, 0.9715, 0.1224], ["Mo", 0.6397, 0.6408, 0.0577], ["Se", 0.3068, 0.3057, 0.9906], ["Se", 0.3059, 0.3067, 0.123], ["Mo", 0.8078, 0.9734, 0.0574], ["Se", 0.4742, 0.6406, 0.9908], ["Se", 0.4719, 0.6399, 0.1229], ["Mo", 0.6392, 0.1394, 0.0576], ["Se", 0.3064, 0.8064, 0.9906], ["Se", 0.3054, 0.8051, 0.1228], ["Mo", 0.8062, 0.4731, 0.0575], ["Se", 0.4733, 0.1397, 0.9914], ["Se", 0.472, 0.1393, 0.1233], ["Mo", 0.9728, 0.8055, 0.0568], ["Se", 0.6391, 0.4746, 0.9923], ["Se", 0.6379, 0.4722, 0.1228], ["Mo", 0.9741, 0.3057, 0.0569], ["Se", 0.6405, 0.9739, 0.9915], ["Se", 0.6405, 0.9725, 0.1226], ["O", 0.0913, 0.7969, 0.2601], ["Ga", 0.4088, 0.597, 0.3125], ["O", 0.7609, 0.2917, 0.794], ["O", 0.3417, 0.3301, 0.7224], ["O", 0.6469, 0.1008, 0.6218], ["O", 0.9378, 0.5579, 0.514], ["O", 0.3358, 0.2327, 0.3802], ["O", 0.8516, 0.3377, 0.6922], ["Ti", 0.3207, 0.0406, 0.7865], ["O", 0.042, 0.7791, 0.4561], ["Ti", 0.2484, 0.8206, 0.6798], ["O", 0.5027, 0.0712, 0.5252], ["O", 0.3846, 0.9659, 0.8393], ["O", 0.1812, 0.5324, 0.5419], ["O", 0.6845, 0.3418, 0.5139], ["Ga", 0.6084, 0.2184, 0.5737], ["Ti", 0.321, 0.7918, 0.3791], ["Ti", 0.4168, 0.2399, 0.6756], ["O", 0.1868, 0.663, 0.6302], ["O", 0.6448, 0.8522, 0.6833], ["O", 0.4248, 0.6102, 0.524], ["O", 0.3334, 0.9551, 0.6299], ["O", 0.8757, 0.8248, 0.2806], ["O", 0.5559, 0.6953, 0.3595], ["Ti", 0.0917, 0.8959, 0.519], ["O", 0.4121, 0.5883, 0.6379], ["O", 0.4191, 0.8124, 0.6773], ["O", 0.1581, 0.0095, 0.8054], ["O", 0.7594, 0.569, 0.2309], ["O", 0.5435, 0.5875, 0.7394], ["Ti", 0.8862, 0.1518, 0.335], ["Ti", 0.0542, 0.5991, 0.5782], ["Ga", 0.1015, 0.5357, 0.3003], ["O", 0.4903, 0.791, 0.7817], ["O", 0.8284, 0.2439, 0.3941], ["Ga", 0.9918, 0.6001, 0.4447], ["O", 0.1334, 0.583, 0.2307], ["O", 0.7099, 0.5673, 0.3282], ["Ti", 0.0455, 0.3258, 0.5737], ["O", 0.3089, 0.4423, 0.4416], ["Ga", 0.8728, 0.9673, 0.5886], ["O", 0.9701, 0.8885, 0.5618], ["O", 0.4533, 0.2057, 0.6037], ["Ga", 0.9791, 0.3298, 0.4356], ["O", 0.8622, 0.786, 0.3867], ["O", 0.8925, 0.8994, 0.6554], ["O", 0.6052, 0.5037, 0.4351], ["Ti", 0.458, 0.4096, 0.7793], ["Ga", 0.7519, 0.4259, 0.6797], ["Ga", 0.567, 0.9063, 0.626], ["Ti", 0.8694, 0.6592, 0.2831], ["O", 0.9406, 0.5486, 0.3124], ["O", 0.2561, 0.0421, 0.5403], ["Ga", 0.6838, 0.6517, 0.3891], ["Ga", 0.8122, 0.932, 0.7151], ["O", 0.6557, 0.2548, 0.3182], ["Ti", 0.3241, 0.2323, 0.5614], ["O", 0.6405, 0.753, 0.4555], ["O", 0.2926, 0.5475, 0.7304], ["O", 0.8256, 0.8249, 0.7649], ["O", 0.677, 0.5921, 0.5417], ["O", 0.9749, 0.3545, 0.318], ["Ti", 0.3434, 0.9344, 0.5622], ["O", 0.1721, 0.7904, 0.5429], ["Ga", 0.2701, 0.5628, 0.4743], ["Ga", 0.5922, 0.5098, 0.2672], ["O", 0.9233, 0.6369, 0.6046], ["O", 0.4979, 0.9751, 0.236], ["Ti", 0.6466, 0.3287, 0.8267], ["Ga", 0.3375, 0.6439, 0.5854], ["Ga", 0.3481, 0.8046, 0.8089], ["O", 0.2294, 0.0977, 0.2315], ["O", 0.999, 0.1082, 0.3098], ["O", 0.555, 0.2152, 0.4136], ["Ti", 0.2232, 0.488, 0.7979], ["Ti", 0.1591, 0.9146, 0.4079], ["O", 0.3496, 0.4383, 0.8213], ["O", 0.5077, 0.9163, 0.3526], ["O", 0.1421, 0.3785, 0.6381], ["Ti", 0.2955, 0.4328, 0.6708], ["O", 0.1139, 0.9677, 0.3449], ["O", 0.844, 0.1121, 0.7188], ["Ti", 0.8253, 0.3749, 0.3457], ["O", 0.612, 0.9702, 0.4528], ["O", 0.9191, 0.1494, 0.6051], ["Ga", 0.7791, 0.5102, 0.5543], ["Ti", 0.0352, 0.1313, 0.4826], ["O", 0.107, 0.0181, 0.4576], ["O", 0.4819, 0.3323, 0.2863], ["Ga", 0.9257, 0.7546, 0.6569], ["Ga", 0.5132, 0.0603, 0.4522], ["O", 0.3868, 0.055, 0.3122], ["O", 0.9825, 0.272, 0.502], ["Ga", 0.8895, 0.2775, 0.7567], ["O", 0.5984, 0.1502, 0.8723], ["O", 0.4345, 0.3624, 0.5186], ["Ga", 0.7228, 0.6445, 0.7552], ["O", 0.3359, 0.9558, 0.4236], ["O", 0.9557, 0.4075, 0.5907], ["Ti", 0.9234, 0.9231, 0.3395], ["O", 0.6528, 0.4902, 0.8002], ["O", 0.0919, 0.5128, 0.4331], ["O", 0.7163, 0.3845, 0.6096], ["Ga", 0.6804, 0.8939, 0.5018], ["O", 0.4947, 0.5891, 0.2538], ["O", 0.1457, 0.2074, 0.5406], ["Ti", 0.5366, 0.5489, 0.5003], ["O", 0.3448, 0.0918, 0.7153], ["Ga", 0.6608, 0.3785, 0.4463], ["O", 0.3169, 0.3011, 0.6271], ["O", 0.0523, 0.3553, 0.7873], ["O", 0.0587, 0.2234, 0.4116], ["Ga", 0.8155, 0.183, 0.6536], ["O", 0.7407, 0.0909, 0.2891], ["O", 0.687, 0.8892, 0.575], ["O", 0.1483, 0.7597, 0.3747], ["O", 0.8292, 0.472, 0.4094], ["O", 0.4544, 0.2402, 0.8078], ["O", 0.8716, 0.0068, 0.5033], ["O", 0.8077, 0.604, 0.7002], ["O", 0.3492, 0.7217, 0.4355], ["O", 0.4312, 0.8287, 0.5704], ["O", 0.2746, 0.857, 0.754], ["O", 0.2374, 0.6317, 0.8318], ["O", 0.7227, 0.4153, 0.8886], ["O", 0.0921, 0.8158, 0.6815], ["Ti", 0.2457, 0.3257, 0.3873], ["Ga", 0.6181, 0.8617, 0.3952], ["O", 0.7966, 0.9766, 0.3701], ["O", 0.2741, 0.4241, 0.3303], ["Ti", 0.4823, 0.7185, 0.7192], ["O", 0.281, 0.6572, 0.3234], ["O", 0.5782, 0.3412, 0.7056], ["Ti", 0.571, 0.0522, 0.2989], ["Ga", 0.2056, 0.9755, 0.2806], ["Ti", 0.4667, 0.2271, 0.3407], ["H", 0.2993, 0.1856, 0.2432], ["H", 0.5491, 0.9569, 0.2099], ["H", 0.1311, 0.7465, 0.2445], ["H", 0.0553, 0.5251, 0.2096], ["H", 0.6663, 0.1287, 0.8618], ["H", 0.506, 0.0655, 0.8612], ["H", 0.741, 0.3629, 0.9139], ["H", 0.0711, 0.9503, 0.7898]]}, "structure_after_r2scan": {"lattice_angstrom": [[11.46, 0.0, 0.0], [-5.73, 9.924, 0.0], [0.0, 0.0, 25.101]], "sites_fractional": [["Mo", 0.0873, 0.5789, 0.0579], ["Se", 0.7531, 0.2465, 0.9929], ["Se", 0.7526, 0.2451, 0.1245], ["Mo", 0.2516, 0.9118, 0.0583], ["Se", 0.9202, 0.5797, 0.993], ["Se", 0.9214, 0.5796, 0.1242], ["Mo", 0.0864, 0.0787, 0.0581], ["Se", 0.7532, 0.7453, 0.9917], ["Se", 0.7527, 0.7461, 0.1248], ["Mo", 0.2536, 0.4124, 0.0573], ["Se", 0.9202, 0.0785, 0.9916], ["Se", 0.9199, 0.0781, 0.1245], ["Mo", 0.4187, 0.7446, 0.0574], ["Se", 0.0858, 0.4116, 0.9914], ["Se", 0.0866, 0.4105, 0.1235], ["Mo", 0.4188, 0.2453, 0.0582], ["Se", 0.0852, 0.9116, 0.9918], ["Se", 0.0854, 0.9124, 0.1248], ["Mo", 0.5858, 0.5798, 0.0582], ["Se", 0.253, 0.245, 0.9915], ["Se", 0.2526, 0.2464, 0.124], ["Mo", 0.754, 0.9123, 0.0578], ["Se", 0.4201, 0.5789, 0.9911], ["Se", 0.4181, 0.5788, 0.1241], ["Mo", 0.585, 0.0789, 0.0581], ["Se", 0.2525, 0.7458, 0.9914], ["Se", 0.2541, 0.7465, 0.1239], ["Mo", 0.7525, 0.4128, 0.0588], ["Se", 0.417, 0.0773, 0.9924], ["Se", 0.4185, 0.0789, 0.1244], ["Mo", 0.9193, 0.7461, 0.0585], ["Se", 0.5859, 0.4126, 0.9923], ["Se", 0.5845, 0.4123, 0.1247], ["Mo", 0.9195, 0.2442, 0.058], ["Se", 0.5864, 0.9126, 0.9917], ["Se", 0.5865, 0.9112, 0.123], ["O", 0.0953, 0.7959, 0.2572], ["Ga", 0.424, 0.6045, 0.3118], ["O", 0.7609, 0.3008, 0.7935], ["O", 0.3481, 0.3416, 0.7199], ["O", 0.6584, 0.116, 0.6228], ["O", 0.9486, 0.5831, 0.5164], ["O", 0.3448, 0.2406, 0.3813], ["O", 0.8619, 0.3516, 0.6936], ["Ti", 0.3387, 0.066, 0.7854], ["O", 0.0722, 0.7943, 0.4511], ["Ti", 0.2577, 0.8477, 0.6829], ["O", 0.5232, 0.0871, 0.5254], ["O", 0.4087, 0.9943, 0.8382], ["O", 0.2013, 0.5619, 0.5431], ["O", 0.7, 0.3594, 0.5152], ["Ga", 0.6237, 0.2343, 0.5744], ["Ti", 0.3453, 0.8084, 0.3757], ["Ti", 0.4291, 0.2572, 0.6737], ["O", 0.1732, 0.683, 0.6408], ["O", 0.6529, 0.8691, 0.6835], ["O", 0.4388, 0.622, 0.5169], ["O", 0.3456, 0.9719, 0.6279], ["O", 0.8823, 0.8267, 0.2801], ["O", 0.5692, 0.7017, 0.3607], ["Ti", 0.1081, 0.9112, 0.5159], ["O", 0.4288, 0.6089, 0.6359], ["O", 0.4253, 0.8291, 0.6778], ["O", 0.176, 0.036, 0.804], ["O", 0.77, 0.5707, 0.2283], ["O", 0.5506, 0.6006, 0.7362], ["Ti", 0.9058, 0.1618, 0.3377], ["Ti", 0.073, 0.6233, 0.5823], ["Ga", 0.1164, 0.5425, 0.3014], ["O", 0.5007, 0.8047, 0.7818], ["O", 0.8354, 0.2548, 0.3962], ["Ga", 0.9973, 0.6096, 0.4478], ["O", 0.1524, 0.5907, 0.2324], ["O", 0.7232, 0.5692, 0.3256], ["Ti", 0.0539, 0.3406, 0.5743], ["O", 0.2965, 0.4407, 0.4395], ["Ga", 0.887, 0.9834, 0.5877], ["O", 0.9885, 0.9109, 0.5582], ["O", 0.4655, 0.2197, 0.6021], ["Ga", 0.9921, 0.3425, 0.4342], ["O", 0.8757, 0.7938, 0.386], ["O", 0.9004, 0.9135, 0.6542], ["O", 0.6216, 0.5189, 0.4343], ["Ti", 0.4648, 0.4222, 0.7781], ["Ga", 0.7654, 0.4427, 0.6814], ["Ga", 0.5764, 0.9222, 0.6271], ["Ti", 0.8836, 0.6643, 0.2788], ["O", 0.9519, 0.5538, 0.3116], ["O", 0.2742, 0.0577, 0.5352], ["Ga", 0.7, 0.6571, 0.384], ["Ga", 0.8211, 0.9462, 0.7146], ["O", 0.6663, 0.2655, 0.3189], ["Ti", 0.3419, 0.2512, 0.5585], ["O", 0.6603, 0.7709, 0.4575], ["O", 0.302, 0.5636, 0.7283], ["O", 0.8303, 0.8378, 0.7646], ["O", 0.6918, 0.6099, 0.5439], ["O", 0.9932, 0.3664, 0.3242], ["Ti", 0.3581, 0.9518, 0.5611], ["O", 0.1854, 0.8063, 0.5442], ["Ga", 0.2744, 0.5735, 0.4717], ["Ga", 0.604, 0.5118, 0.2649], ["O", 0.9349, 0.6575, 0.6066], ["O", 0.5153, 0.9932, 0.2365], ["Ti", 0.6637, 0.3511, 0.8304], ["Ga", 0.3706, 0.6594, 0.5776], ["Ga", 0.3648, 0.8261, 0.8106], ["O", 0.2396, 0.0867, 0.2267], ["O", 0.0131, 0.1167, 0.3086], ["O", 0.5664, 0.2289, 0.4143], ["Ti", 0.2326, 0.5061, 0.7961], ["Ti", 0.1841, 0.9311, 0.4038], ["O", 0.3552, 0.4523, 0.8188], ["O", 0.5295, 0.9283, 0.3516], ["O", 0.1589, 0.3955, 0.6361], ["Ti", 0.3121, 0.4518, 0.6692], ["O", 0.1256, 0.98, 0.342], ["O", 0.8552, 0.1267, 0.7193], ["Ti", 0.8354, 0.3849, 0.3473], ["O", 0.6271, 0.9832, 0.4519], ["O", 0.9298, 0.1666, 0.605], ["Ga", 0.7938, 0.5278, 0.5575], ["Ti", 0.0504, 0.1438, 0.4818], ["O", 0.116, 0.0292, 0.4551], ["O", 0.49, 0.3364, 0.286], ["Ga", 0.9392, 0.7719, 0.66], ["Ga", 0.5312, 0.0752, 0.4525], ["O", 0.396, 0.0607, 0.3147], ["O", 0.0119, 0.2965, 0.5009], ["Ga", 0.8945, 0.2887, 0.7587], ["O", 0.5835, 0.1941, 0.88], ["O", 0.4523, 0.381, 0.5156], ["Ga", 0.7282, 0.6573, 0.7554], ["O", 0.3562, 0.9697, 0.4243], ["O", 0.9708, 0.4281, 0.5901], ["Ti", 0.9356, 0.9294, 0.3378], ["O", 0.6561, 0.5058, 0.8011], ["O", 0.1, 0.5274, 0.4332], ["O", 0.7306, 0.3992, 0.6112], ["Ga", 0.694, 0.9117, 0.5029], ["O", 0.5132, 0.5993, 0.254], ["O", 0.1623, 0.2176, 0.5393], ["Ti", 0.5622, 0.5707, 0.4983], ["O", 0.3627, 0.1054, 0.713], ["Ga", 0.6715, 0.3902, 0.4478], ["O", 0.3407, 0.3282, 0.6233], ["O", 0.0597, 0.3727, 0.7875], ["O", 0.0585, 0.2266, 0.4081], ["Ga", 0.826, 0.1975, 0.655], ["O", 0.7613, 0.1093, 0.2908], ["O", 0.6995, 0.905, 0.5757], ["O", 0.1815, 0.7936, 0.3635], ["O", 0.8397, 0.4849, 0.41], ["O", 0.4642, 0.2603, 0.805], ["O", 0.8846, 0.0287, 0.5042], ["O", 0.8221, 0.6197, 0.7029], ["O", 0.3609, 0.7332, 0.4337], ["O", 0.4441, 0.8426, 0.5707], ["O", 0.286, 0.8752, 0.7569], ["O", 0.2509, 0.6509, 0.8304], ["O", 0.7778, 0.4604, 0.8822], ["O", 0.1064, 0.8547, 0.6858], ["Ti", 0.2487, 0.3285, 0.3844], ["Ga", 0.635, 0.8698, 0.3965], ["O", 0.8114, 0.9848, 0.3698], ["O", 0.2875, 0.4305, 0.3279], ["Ti", 0.4895, 0.7345, 0.7189], ["O", 0.2979, 0.6651, 0.324], ["O", 0.588, 0.3617, 0.7034], ["Ti", 0.5918, 0.0678, 0.2986], ["Ga", 0.2165, 0.9738, 0.2795], ["Ti", 0.476, 0.234, 0.3412], ["H", 0.3096, 0.1769, 0.236], ["H", 0.556, 0.9663, 0.2085], ["H", 0.1356, 0.7441, 0.2429], ["H", 0.0787, 0.5314, 0.2088], ["H", 0.6354, 0.1934, 0.9106], ["H", 0.5001, 0.0855, 0.8616], ["H", 0.8513, 0.4546, 0.8976], ["H", 0.0874, 0.9674, 0.7922]]}, "definitions": "The barrier for holes is the channel's valence edge less the insulator's, and that for electrons is the insulator's conduction edge less the channel's. By our own rule, the glass's valence edge passes over one filled level for every 20 anions, which in oxides usually puts it 0.2 to 0.7 eV under the highest, and with nitrogen can put it further. Its conduction edge passes over up to as many empty levels that are spread over fewer than ten atoms.", "run_times": ["r²SCAN and HSE06 on the channel in our DFT code, 2 runs (3 to 12 atoms): 10 to 58 s each on 16 vCPUs (AMD EPYC).", "melt, quench and vibrations of the glass with PET-MAD, 6 runs (110 atoms): 2,395 to 4,242 s each on 4 vCPUs (AMD EPYC).", "r²SCAN relaxation of the glass in our DFT code, 6 runs (110 atoms): 220 to 949 s each on 16 vCPUs (AMD EPYC, Intel Xeon).", "levels of the glass in our DFT code, once with HSE06 and twice with dielectric-dependent PBE0, 6 runs (110 atoms): 337 to 811 s each on 16 vCPUs (AMD EPYC, Intel Xeon).", "melt and quench of the film with PET-MAD, 16 runs (144 atoms): 2,376 to 3,022 s each on 4 vCPUs (AMD EPYC).", "relaxation of the sheet on the film with PET-MAD and D3, 16 runs (180 atoms): 436 to 710 s each on 4 vCPUs (AMD EPYC).", "r²SCAN+rVV10 relaxation of the stack in our DFT code, 16 runs (180 atoms): 80 to 238 s each on 16 vCPUs (AMD EPYC, Intel Xeon)."]}